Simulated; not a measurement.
{"formula": "Pd4Pt4In", "space_group": "I4/mmm", "property": "optical response and colour of a metal", "method": {"name": "r²SCAN", "program": "dft", "known_error": "In our tests on 21 metals, its reflectance near 633 nm missed the measured one by 4 percentage points in the median, but by 19 to 28 in copper, TiN and AuAl₂, and in an earlier test by 38 in VN."}, "notes": ["The spectrum is that of independent particles, without local fields or spin–orbit coupling. The free electrons' damping isn't calculated, but taken as 0.1 eV. The transitions between bands are smeared by 0.1 eV, and their lifetimes, which would smooth peaks and dips, are left out.", "A reflectance is a flat surface's at normal incidence, and the colour is that of its mirror reflection in daylight. They and ε are means over polarisations. The film is free-standing and has that mean ε, and the sunlight is AM1.5G. The sphere is far smaller than the wavelength, and a value for a range is a mean over photon energy.", "The lowest plasmon is taken as the first energy at which ε₁ rises through zero with an ε₂ under 2, or under 5 if that zero is sharp. The strongest peak of energy loss can lie far higher. Over 8 eV ε₁ often grazes zero, so the plasmon can be many eV wide, and another zero could have counted. Its energy hasn't been tested against measurement."], "structure": {"cell": {"a": 8.465, "c": 3.888}, "sites": [["Pd", "8h", 0.3328, 0.3328, 0], ["Pt", "8i", 0.3353, 0, 0], ["In", "2a", 0, 0, 0]], "relaxed_in": "r²SCAN", "starting_structure": "a calculated one from the Alexandria database"}, "values": {"unscreened_plasma_energy_of_free_electrons_eV": 5.71, "least_unscreened_plasma_energy_over_polarisations_eV": 5.45, "polarisation_of_plasmon_and_onset": "along c", "lowest_plasmon_eV": 22.03, "interband_onset_eV": null, "reflectance_percent": {"450 nm": 64, "550 nm": 68, "633 nm": 71, "650 nm": 72}, "permittivity_at_633_nm": {"ε1": -15, "ε2": 18}, "interband_ε2": {"0.5 eV": 120, "0.75 eV": 72, "1 eV": 50, "1.25 eV": 35, "1.5 eV": 26, "2 eV": 18, "3 eV": 10, "5 eV": 4.6}, "plasmonic_quality_−ε1/ε2_at_633_nm": 0.82, "colour_CIELAB": {"L*": 86, "a*": 1, "b*": 3, "C*": 4}, "sunlight_absorbed_by_an_opaque_piece_percent": 26, "daylight_through_a_10_nm_film_percent": 23, "width_of_hyperbolic_range_eV": 0.0, "absorption_of_a_small_sphere_in_water_um2_per_um3": {"400 to 700 nm": 16, "700 to 1350 nm": 2.9}, "mean_interband_ε2_from_800_to_2500_nm": 55}, "ground_state": {"method": "r²SCAN", "program": "dft", "energy_above_hull_meV_per_atom": 1, "magnetic_order": "none"}, "notes_on_the_results": {"notes": ["The free electrons' plasma energy is 5.71 eV (5.4 across c and 6.2 along c). The plasmon is given for light polarised along c, where the crystal conducts best. That polarisation's ε₁ first rises through zero at 5.82 eV, but with an ε₂ of 3.9 that is too damped to count as a plasmon. With such a loss a zero counts only if its width is under a fifth of its energy, and this one's width is 2.92 eV. The lowest zero that is sharp, or has little loss, is the plasmon at 22.03 eV.", "For light polarised along c, the ε₂ of the transitions between bands is already over 1 at 0.3 eV, the lowest energy that is looked at, so no onset is given. A clear window, in which it stays under 1 just above the plasmon, is looked for only where the plasmon lies under 5 eV.", "At 633 nm, depending on the polarisation, it reflects 68% across c and 76% along c, a contrast of 8 points.", "The absorption of a small sphere of it in water has no strong, clear peak between 0.5 and 5 eV, but rises to 97 μm² per μm³ by 5 eV. The sphere's plasmon needs ε₁ near −3.5 and a small ε₂.", "From 6.40 eV to 6.83 eV, ε₁ is negative for one polarisation and positive for another, and that is the widest of several such stretches. But to count as hyperbolic it has to be larger in size than ε₂ in both, and no such range is 0.05 eV wide. Within that stretch it comes nearest at 6.57 eV, where ε is −0.10 + 4.5i across c and 0.12 + 4.6i along c."]}, "run_times": {"this_property": ["r²SCAN single point with independent-particle optics (9 atoms, 648 k-points, 165 bands, k·p interpolation between the k-points): 2.9 min on 4 vCPUs (AMD EPYC)."]}}